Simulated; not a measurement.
{"title": "Electromigration barriers: the Ru vacancy on RuAl(111)", "crystal": {"formula": "RuAl", "structure": "CsCl type", "space group": "Pm-3m (221)", "r²SCAN conventional cell's edges in Å, and its angles": [2.983, 2.983, 2.983, 90.0, 90.0, 90.0]}, "face": "An ideal cut, bare and relaxed, with no search for a reconstruction or segregation. It has Al outermost. Of this plane's 2 ideal cuts it's the lowest in r²SCAN, at the exact composition. Those cuts are all between whole layers. A face with only part of its top layer wasn't among them, and can be lower.", "method": "Plane-wave PAW DFT, in a periodic slab of 132 atoms, 8.4 Å thick, with its lowest layers held, about 15 Å of vacuum and a dipole correction, at the perfect crystal's lattice at 0 K, with no spin–orbit coupling or zero-point energy. The learned potential PET-MAD proposed the starting structures, and gives none of the values. Structures and vibrations are r²SCAN's, without spin, with 0.25 eV of Gaussian smearing and k-points about 0.25 Å⁻¹ apart. Energies are single points on an interpolated mesh that is twice as fine, extrapolated from 0.15 eV of smearing to none, each with a search for lower electronic and magnetic states at 0.25 Å⁻¹. PBEsol and RPBE take those structures, scaled to their own volumes of the crystal. The smooth cutoff's middle is 450 eV in r²SCAN and 360 eV in the others. In our usual cell, of 99 sites, the defect came too near its own image, so the whole search was repeated in this wider one. The runs below include every cell's, and our tests of size began from the usual cells. The chemical potentials come from a bulk cell of 108 sites.", "lab_check": "This method missed its lab check. The main method differed from 11 measured barriers of a metal's own adatom, on faces of Al, Cu, Ir, Rh and W, by 22% on average (9 too high), and gave no value for 1 more. Our limit for passing is 20%. Vacancies, formation energies and compounds' faces are unchecked.", "our_tests": "In r²SCAN, on pure metals, larger slabs moved 47 defects' easiest barriers on average by 5% of their mean size (0.29 eV at most, and 8 by over 10%), their formation energies by 10% (0.22 eV, and 22), and 39 activation energies by 4% (0.28 eV, and 7). Denser k-points moved barriers and activation energies by under 1% on average, and δD's prefactor by up to twofold. Compounds' faces weren't tested so. A search can miss a lower form or route. ", "about": "As this defect travels it carries 1 Ru atom the other way. A migration barrier is the highest saddle of the lowest route found on which the defect advances without end, over the lowest form that has the same atoms, which needn't lie on that route. How much it carries depends on its number too, so the activation energy adds its formation energy, with atoms taken from or given to the bulk. That is an effective energy at 300 °C, with the chemical potentials that the bulk's single defects set at the exact composition. δD is its number per area in equilibrium, with its vibrations' entropy, times its diffusion coefficient and an atom's volume, on a terrace with no steps or thermal expansion. Neither δD nor the activation energy is given where it forms for under 0.15 eV in this slab, since a face with so cheap a defect wouldn't stay as it was cut. Rates are from classical harmonic transition-state theory, with the forms in equilibrium with each other, and are poor for barriers under about 0.15 eV. All methods use r²SCAN's vibrations of all the free atoms, in which any mode under 0.5 THz counts as that, but for a saddle's unstable one. Diffusion is that of a walk on the listed hops. A hop with no prefactor of its own takes that of r²SCAN's limiting one, and a form with no vibrations of its own takes the entropy of r²SCAN's lowest. The walk's count of parallel paths can be threefold off. The temperatures stand for a working chip, an accelerated test and the hottest step in making its wiring, at zero pressure. The current's force isn't calculated here. Lengths are in Å, volumes in Å³, charges in e and moments in μB. Bader charges are rough, and are left out where the program found their basins unstable.", "search": {"about": "The potential tried hops of near atoms of either element into an empty site, and of two in a chain where one alone fell back. The defect had to stay within about 5 Å across, with at most three further misplaced atoms or empty sites, and no deeper than 1.6 Å. It sought no saddle over 7 eV. r²SCAN screened the likely hops by single points, and refined the lowest routes by climbing-image elastic bands.", "on the potential": {"forms": 9, "elastic bands": 29}, "in r²SCAN": {"single points": 3, "relaxations": 2, "elastic bands": 1}}, "effective formation energy of its lowest form, eV": {"r²SCAN": -0.13, "PBEsol": -0.08, "RPBE": 0.0, "spread": "0.12 eV, or 174% of their mean size"}, "supercell": [[12.6559, -7.3069, 0.0], [12.6559, 7.3069, 0.0], [0.0, 0.0, 24.0]], "top layers of the clean face, in r²SCAN": {"Al": {"mean Bader charge": 1.74}, "Ru": {"mean Bader charge": -2.3}}, "forms, with energies over each method's lowest": [{"form": 1, "energy, eV": {"r²SCAN": 0.0, "PBEsol": 0.0, "RPBE": 0.0}, "in r²SCAN": {"parts": [{"part": "Ru vacancy", "site's depth under the top": 0.7, "neighbours": {"Al": "1 at 2.59, 3 at 2.62, 3 at 3.03", "Ru": "3 at 2.96"}, "neighbours in the perfect cell": {"Al": "3 at 2.52, 3 at 2.61, 1 at 2.62", "Ru": "3 at 3.02"}, "neighbours' mean Bader charges": {"Al": 1.69, "Ru": -2.24}}], "structure": {"elements, in order": "Al36Ru24Al36Ru35", "positions": [[0.0, 0.0, 6.5], [4.2186, 2.4356, 8.2223], [2.1093, 1.2178, 9.9445], [4.2186, 0.0, 6.5], [8.4373, 2.4356, 8.2223], [6.328, 1.2178, 9.9445], [6.328, 3.6535, 6.5], [10.5466, 6.0891, 8.2223], [8.4373, 4.8713, 9.9445], [6.328, -3.6535, 6.5], [10.5466, -1.2178, 8.2223], [8.4373, -2.4356, 9.9445], [8.4373, 0.0, 6.5], [12.6559, 2.4356, 8.2223], [10.5466, 1.2178, 9.9445], [10.5466, 3.6535, 6.5], [2.1093, -1.2178, 8.2223], [12.6559, 4.8713, 9.9445], [10.5466, -3.6535, 6.5], [14.7653, -1.2178, 8.2223], [12.6559, -2.4356, 9.9445], [12.6559, 0.0, 6.5], [16.8746, 2.4356, 8.2223], [14.7653, 1.2178, 9.9445], [14.7653, 3.6535, 6.5], [6.328, -1.2178, 8.2223], [4.2186, -2.4356, 9.9445], [14.7653, -3.6535, 6.5], [18.9839, -1.2178, 8.2223], [16.8746, -2.4356, 9.9445], [16.8746, 0.0, 6.5], [8.4373, -4.8713, 8.2223], [18.9839, 1.2178, 9.9445], [21.0932, 0.0, 6.5], [12.6559, -4.8713, 8.2223], [10.5466, -6.0891, 9.9445], [2.1093, 1.2178, 7.3611], [0.0, 0.0, 9.0834], [6.328, 1.2178, 7.3611], [4.2186, 0.0, 9.0834], [8.4373, 4.8713, 7.3611], [6.328, 3.6535, 9.0834], [8.4373, -2.4356, 7.3611], [6.328, -3.6535, 9.0834], [10.5466, 1.2178, 7.3611], [8.4373, 0.0, 9.0834], [12.6559, 4.8713, 7.3611], [10.5466, 3.6535, 9.0834], [12.6559, -2.4356, 7.3611], [10.5466, -3.6535, 9.0834], [14.7653, 1.2178, 7.3611], [12.6559, 0.0, 9.0834], [4.2186, -2.4356, 7.3611], [14.7653, 3.6535, 9.0834], [16.8746, -2.4356, 7.3611], [14.7653, -3.6535, 9.0834], [18.9839, 1.2178, 7.3611], [16.8746, 0.0, 9.0834], [10.5466, -6.0891, 7.3611], [21.0932, 0.0, 9.0834], [0.0, 0.0, 11.6928], [4.286, 2.4746, 13.3294], [2.5348, 1.4642, 15.0798], [4.2142, 0.0029, 11.6454], [8.436, 2.4122, 13.3324], [6.2567, 1.2832, 14.9643], [6.3303, 3.6547, 11.6547], [10.5329, 6.0807, 13.354], [8.5285, 4.9237, 14.9626], [6.3256, -3.6521, 11.6548], [10.5272, -1.2051, 13.3326], [8.4158, -2.5304, 14.9644], [8.4373, 0.0, 11.6753], [12.6559, 2.3576, 13.3295], [10.6391, 1.2462, 14.9643], [10.5514, 3.6557, 11.6455], [2.1231, -1.226, 13.354], [12.6561, 4.3801, 15.0793], [10.5462, -3.6588, 11.6455], [14.7848, -1.2049, 13.3325], [12.6559, -2.541, 14.9628], [12.6559, -0.0028, 11.6548], [16.876, 2.4122, 13.3325], [14.6729, 1.2463, 14.9643], [14.7605, 3.6558, 11.6454], [6.3485, -1.2074, 13.3327], [4.1276, -2.383, 14.9626], [14.7656, -3.6588, 11.6454], [18.9631, -1.2076, 13.3326], [16.8963, -2.5307, 14.9645], [16.8746, 0.0, 11.6752], [8.3698, -4.8323, 13.3294], [19.0555, 1.2835, 14.9646], [21.0977, 0.0029, 11.6453], [12.6559, -4.8552, 13.3541], [10.1203, -5.8433, 15.08], [4.2216, 2.4373, 10.7891], [2.1133, 1.2202, 12.6056], [8.4416, 2.4302, 10.787], [6.3422, 1.2197, 12.5046], [4.2532, -0.023, 14.2323], [10.5631, 6.0986, 10.8121], [8.434, 4.8692, 12.4718], [6.4099, 3.7003, 14.2713], [10.5397, -1.2189, 10.787], [8.4283, -2.4242, 12.5048], [6.2461, -3.6064, 14.2713], [12.6559, 2.4322, 10.7891], [10.5413, 1.2043, 12.5046], [8.4372, -0.0001, 14.3281], [2.0928, -1.2083, 10.8121], [12.656, 4.8664, 12.6054], [10.5092, 3.6345, 14.2325], [14.7721, -1.219, 10.787], [12.6559, -2.4318, 12.4719], [10.5491, -3.6118, 14.2323], [16.8703, 2.4303, 10.787], [14.7707, 1.2044, 12.5045], [12.6561, -0.0945, 14.2714], [6.3305, -1.2114, 10.787], [4.2219, -2.4376, 12.4719], [14.8028, 3.6345, 14.2323], [18.9815, -1.2114, 10.787], [16.8836, -2.4243, 12.5046], [14.7628, -3.6114, 14.2321], [8.4343, -4.8695, 10.7891], [18.9696, 1.2197, 12.5047], [16.8747, -0.0001, 14.3282], [12.6559, -4.8903, 10.8122], [10.5425, -6.0869, 12.6058], [21.0584, -0.0233, 14.232]]}}}, {"form": 2, "energy, eV": {"r²SCAN": 1.56, "PBEsol": 1.76, "RPBE": 1.36}, "in r²SCAN": {"parts": [{"part": "Ru vacancy", "site's depth under the top": 0.7}, {"part": "Ru vacancy", "site's depth under the top": 0.7}, {"part": "Ru adatom", "height over the top": 0.9, "straight beneath": "Al, 2.5 down", "neighbours": {"Al": "2 at 2.45, 2 at 2.49", "Ru": "1 at 2.83"}}], "the parts' distances from each other": [4.22, 2.93, 2.93]}}], "hops, with energies likewise": [{"hop": 1, "from form": 1, "to form": 2, "moves": ["Ru goes 2.97 Å, from Ru's site to off the sites"], "saddle, eV": {"r²SCAN": 2.05, "PBEsol": 2.21, "RPBE": 1.91}, "r²SCAN Vineyard prefactor from form 1, THz": 4.3}], "directions": {"in any direction": {"the hops in one period of r²SCAN's route, each in some orientation and sense": [1, 1], "limiting hop": {"r²SCAN": 1, "PBEsol": 1, "RPBE": 1}, "migration barrier, eV": {"r²SCAN": 2.05, "PBEsol": 2.21, "RPBE": 1.91, "spread": "0.30 eV, or 15% of their mean size"}, "rates": {"r²SCAN unstable mode, i THz": 2.6, "r²SCAN Vineyard prefactor from form 1, in the fixed cell, THz": 4.3, "log10 of the passages over one such saddle each way, per second, over the number of defects in the lowest form": {"100 °C": {"r²SCAN": -15.1, "PBEsol": -17.2, "RPBE": -13.1, "spread": 4.1}, "300 °C": {"r²SCAN": -5.4, "PBEsol": -6.8, "RPBE": -4.1, "spread": 2.7}, "400 °C": {"r²SCAN": -2.7, "PBEsol": -3.9, "RPBE": -1.6, "spread": 2.3}}}, "log10 of the defect's own diffusion coefficient at 300 °C, in cm²/s": {"r²SCAN": -20.3, "PBEsol": -21.6, "RPBE": -19.0}, "limiting saddle, in r²SCAN": {"moving atoms": [{"element": "Ru", "off the straight line": 0.24, "neighbours": {"Al": "1 at 2.28, 2 at 2.45", "Ru": "1 at 2.96"}, "Bader charge": -1.5, "moment": 0.64}], "structure": {"elements, in order": "Al36Ru24Al36Ru35", "positions": [[0.0, 0.0, 6.5], [4.2186, 2.4356, 8.2223], [2.1093, 1.2178, 9.9445], [4.2186, 0.0, 6.5], [8.4373, 2.4356, 8.2223], [6.328, 1.2178, 9.9445], [6.328, 3.6535, 6.5], [10.5466, 6.0891, 8.2223], [8.4373, 4.8713, 9.9445], [6.328, -3.6535, 6.5], [10.5466, -1.2178, 8.2223], [8.4373, -2.4356, 9.9445], [8.4373, 0.0, 6.5], [12.6559, 2.4356, 8.2223], [10.5466, 1.2178, 9.9445], [10.5466, 3.6535, 6.5], [2.1093, -1.2178, 8.2223], [12.6559, 4.8713, 9.9445], [10.5466, -3.6535, 6.5], [14.7653, -1.2178, 8.2223], [12.6559, -2.4356, 9.9445], [12.6559, 0.0, 6.5], [16.8746, 2.4356, 8.2223], [14.7653, 1.2178, 9.9445], [14.7653, 3.6535, 6.5], [6.328, -1.2178, 8.2223], [4.2186, -2.4356, 9.9445], [14.7653, -3.6535, 6.5], [18.9839, -1.2178, 8.2223], [16.8746, -2.4356, 9.9445], [16.8746, 0.0, 6.5], [8.4373, -4.8713, 8.2223], [18.9839, 1.2178, 9.9445], [21.0932, 0.0, 6.5], [12.6559, -4.8713, 8.2223], [10.5466, -6.0891, 9.9445], [2.1093, 1.2178, 7.3611], [0.0, 0.0, 9.0834], [6.328, 1.2178, 7.3611], [4.2186, 0.0, 9.0834], [8.4373, 4.8713, 7.3611], [6.328, 3.6535, 9.0834], [8.4373, -2.4356, 7.3611], [6.328, -3.6535, 9.0834], [10.5466, 1.2178, 7.3611], [8.4373, 0.0, 9.0834], [12.6559, 4.8713, 7.3611], [10.5466, 3.6535, 9.0834], [12.6559, -2.4356, 7.3611], [10.5466, -3.6535, 9.0834], [14.7653, 1.2178, 7.3611], [12.6559, 0.0, 9.0834], [4.2186, -2.4356, 7.3611], [14.7653, 3.6535, 9.0834], [16.8746, -2.4356, 7.3611], [14.7653, -3.6535, 9.0834], [18.9839, 1.2178, 7.3611], [16.8746, 0.0, 9.0834], [10.5466, -6.0891, 7.3611], [21.0932, 0.0, 9.0834], [-0.0136, 0.0144, 11.6366], [4.2572, 2.4666, 13.3616], [2.1563, 1.3014, 15.0165], [4.231, -0.0182, 11.6971], [8.5304, 2.4788, 13.3518], [6.7688, 1.4735, 15.0892], [6.3291, 3.6529, 11.6601], [10.5007, 6.1327, 13.383], [8.5693, 4.7778, 14.9744], [6.3054, -3.6376, 11.6286], [10.5778, -1.2041, 13.324], [8.3914, -2.4672, 14.9764], [8.4412, 0.0008, 11.6631], [12.7053, 2.4009, 13.3576], [10.4833, 1.3224, 14.9635], [10.5084, 3.6327, 11.635], [1.9317, -1.2289, 13.1294], [12.858, 5.0094, 14.9334], [10.549, -3.6491, 11.6562], [14.7489, -1.2194, 13.3645], [12.6695, -2.4886, 14.9448], [12.663, 0.0028, 11.6809], [16.8731, 2.3753, 13.3171], [14.861, 1.3091, 14.9621], [14.7689, 3.6496, 11.6421], [6.3229, -1.2105, 13.3783], [4.3222, -3.0726, 15.2767], [14.7616, -3.6618, 11.6546], [18.9613, -1.2141, 13.2978], [16.8602, -2.5407, 14.9496], [16.8747, -0.0012, 11.6567], [8.4212, -4.8814, 13.3], [18.8817, 1.3176, 14.9895], [21.0904, 0.0015, 11.6726], [12.637, -4.8387, 13.3553], [10.1978, -5.9135, 15.0268], [4.228, 2.4131, 10.8164], [2.1191, 1.207, 12.574], [8.4296, 2.4258, 10.7917], [6.3431, 1.2249, 12.6265], [3.1177, -0.9484, 15.0521], [10.5493, 6.1024, 10.8189], [8.4441, 4.8764, 12.4992], [6.3666, 3.7308, 14.2632], [10.5519, -1.2102, 10.7848], [8.4412, -2.4361, 12.4841], [6.3744, -3.6593, 14.1907], [12.6627, 2.4336, 10.7978], [10.5699, 1.2217, 12.5101], [8.4845, -0.0498, 14.2649], [2.1218, -1.203, 10.7519], [12.5865, 4.86, 12.4735], [10.7085, 3.736, 14.2552], [14.7634, -1.2197, 10.7931], [12.6632, -2.4224, 12.4882], [10.5276, -3.6026, 14.2659], [16.871, 2.4434, 10.7878], [14.7709, 1.2013, 12.5142], [12.651, 0.0007, 14.3398], [6.3126, -1.2006, 10.8265], [4.1809, -2.4224, 12.6672], [14.7855, 3.6932, 14.2394], [18.9861, -1.2191, 10.7799], [16.8587, -2.4364, 12.4763], [14.7617, -3.6698, 14.2569], [8.4349, -4.8771, 10.7768], [18.9771, 1.2144, 12.5048], [16.8826, -0.0726, 14.2869], [12.6553, -4.879, 10.8176], [10.5547, -6.087, 12.5853], [21.0018, -0.0394, 14.306]]}}}}, "in a cell of 99 sites, which isn't used": {"effective formation energy, eV": {"r²SCAN": -0.07, "PBEsol": -0.02, "RPBE": 0.05}, "migration barrier, eV": {"in any direction": {"r²SCAN": 2.01, "PBEsol": 2.19, "RPBE": 1.87}}}, "for reference, copper's vacancy on (111), calculated alike": {"migration barrier, eV": {"r²SCAN": 0.74, "PBEsol": 0.75, "RPBE": 0.63}, "activation energy, with its formation, eV": {"r²SCAN": 1.61, "PBEsol": 1.68, "RPBE": 1.35}}, "doubts": ["In r²SCAN the Ru vacancy on (111) forms for under 0.15 eV, so in equilibrium this face wouldn't stay as it was cut.", "Some of these results are doubtful; see the notes after them."], "notes_on_the_results": {"doubts": ["In r²SCAN the Al adatom on (111) forms for under 0.15 eV, so in equilibrium this face wouldn't stay as it was cut.", "Among the single defects, which set the chemical potentials: The search found other magnetic states, lower by up to 0.48 eV in r²SCAN, 0.15 eV in PBEsol and 0.24 eV in RPBE. Their energies are used, but their structures weren't relaxed again. r²SCAN tends to overstate metals' magnetism."]}, "run_times": ["r²SCAN relaxation of the crystal, and its stresses in each functional, in the DFT code (2 atoms): 25 s on 16 vCPUs (AMD EPYC).", "r²SCAN relaxation of the clean face in the DFT code (11 atoms): 6 s on 16 vCPUs (AMD EPYC).", "r²SCAN relaxation (99 atoms): 17 s on 16 vCPUs (AMD EPYC).", "r²SCAN single point, with a search for lower electronic states, in the DFT code (99 atoms): 439 s on 16 vCPUs (AMD EPYC).", "PBEsol single point, with a search for lower electronic states, in the DFT code (99 atoms): 151 s on 16 vCPUs (AMD EPYC).", "RPBE single point, with a search for lower electronic states, in the DFT code (99 atoms): 211 s on 16 vCPUs (AMD EPYC).", "r²SCAN vibrations in the DFT code, 7 runs (98 to 132 atoms): 18 to 558 s each on one H200.", "search for forms and paths on a learned potential, 2 runs (98 to 131 atoms): 490 to 711 s each on 16 vCPUs (AMD EPYC, Intel Xeon).", "r²SCAN single points on proposed structures in the DFT code, 3 runs (98 to 131 atoms): 13 to 15 s each on one H200.", "r²SCAN relaxation, 4 runs (98 to 132 atoms): 8 to 20 s each on one H200.", "r²SCAN climbing-image elastic band in the DFT code, 3 runs (98 to 131 atoms): 28 to 43 s each on one H200.", "r²SCAN single point, with a search for lower electronic states, in the DFT code, 6 runs (98 to 132 atoms): 23 to 59 s each on one H200.", "PBEsol single point, with a search for lower electronic states, in the DFT code, 8 runs (98 to 132 atoms): 15 to 27 s each on one H200.", "RPBE single point, with a search for lower electronic states, in the DFT code, 8 runs (98 to 132 atoms): 14 to 24 s each on one H200.", "r²SCAN single point, with a search for lower electronic states, in the DFT code, 2 runs (98 to 131 atoms): 36 to 59 s each on one H100.", "r²SCAN relaxation (131 atoms): 14 s on one H100."]}